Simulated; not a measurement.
{"formula": "Na2CoGeO4", "space_group": "Pc", "property": "surface energy and band edges", "of": {"face": "(0 3 2)", "terminations": ["Na (out of Na2CoGeO5), with Co (out of Na2CoGeO) at 0.14 Å, 2 O at 0.39 Å, NaCoGeO3 (out of Na2CoGeO5) at 1.59 Å, NaCoGeO (out of Na2CoGeO) at 1.80 Å and 2 O at 2.05 Å beneath it as cut", "Na (out of Na2CoGeO), with NaO2 (out of Na2CoGeO5) at 0.15 Å, Na2GeO (out of Na2CoGeO) at 1.63 Å, NaCoGeO5 (out of Na2CoGeO5) at 1.83 Å and 2 O at 3.03 Å beneath it as cut"]}, "method": {"name": "r²SCAN+U (U = 2.3 eV on Co) on a slab", "program": "dft"}, "notes": ["The cut isn't flat, but goes round some atoms.", "The cut breaks 7.8 Na–O (2.27 to 2.34 Å) and 4.7 Co–O (1.97 to 1.99 Å) bonds per nm², for the two new faces together.", "The slab's two sides differ, so its energy and stress are their means, and any pair of numbers is in the order of the terminations.", "With a U, the d or f electrons at a face may have several states, and no other was sought.", "The slab is bare and stoichiometric. A learned potential (PET-OMat) chose its cut.", "The remaining notes are on the crystal's structure and ground state.", "In our tests on oxides, the gap in r²SCAN with a U missed measured ones by 0.5 eV on average, and was about as often too wide as too narrow.", "r²SCAN+U can choose the wrong magnetic order, or give one to a crystal that really has none."], "caution": "Some of these results are doubtful; see the notes after them.", "values": {"mean_surface_energy_J_per_m2": null, "ionisation_energy_eV": null, "electron_affinity_eV": null}, "structure": {"cell": {"a": 5.318, "b": 5.614, "c": 8.913, "beta": 126.6}, "sites": [["Na", "2a", 0, 0.1773, 0], ["Na", "2a", 0.2577, 0.3216, 0.7552], ["Co", "2a", 0.7618, 0.3154, 0.2482], ["Ge", "2a", 0.5208, 0.1834, 0.5024], ["O", "2a", 0.1774, 0.2947, 0.2971], ["O", "2a", 0.4613, 0.1194, 0.0269], ["O", "2a", 0.6357, 0.3431, 0.7049], ["O", "2a", 0.825, 0.2059, 0.4776]], "relaxed_in": "r²SCAN+U (U = 2.3 eV on Co)", "starting_structure": "a measured one from the Crystallography Open Database", "slab": {"atoms": 176, "thickness_A": 18.2, "surface_cell": {"a": 5.32, "b": 24.23, "gamma": 90.0}}}, "ground_state": {"method": "r²SCAN+U", "program": "dft", "energy_above_hull_meV_per_atom": 0, "magnetic_order": "ferromagnetic", "kind_of_order_is_decided_in_this_method": false}, "notes_on_the_results": {"notes": ["Those differ slightly, which adds to the error of any difference between the runs, and can by itself fail a check.", "As cut, the slab has an electric field inside, from a polar cut or from charge that passes between its sides, and it wasn't relaxed. Another termination of this face needn't have one. Such a field tilts a slab's levels, and makes its energy depend on its thickness. So its figures are unreliable, and none is given as a value.", "The remaining notes are on the crystal's structure and ground state.", "The magnetic order is undecided, since the lowest states are too close to rank with confidence.", "The gap depends on the order: in r²SCAN+U and on the same k-points, another state, with opposed spins and no net moment, has a gap that is 0.16 eV wider."], "on_the_method": {"known_error": "None applies, since it gives no value."}}, "run_times": {"this_property": ["The learned potential PET-OMat, first guess at the structure, which DFT may not use (16 atoms): 8 s on 4 vCPUs (AMD EPYC).", "The learned potential PET-OMat, screening and relaxations of candidate slabs, 5 runs: from 12 s (at most 96 atoms) to 6.6 min (at most 96 atoms, 14 faces) on 16 vCPUs (AMD EPYC), summing to 18 min.", "r²SCAN+U relaxation in a fixed cell, 6 runs (spin-polarised): from 26 s (16 atoms, 60 k-points, 5 steps) to 9.6 min (160 atoms, 4 k-points, cell with vacuum, 8 steps) on 16 vCPUs (AMD EPYC), summing to 23 min.", "r²SCAN+U single point, 4 runs (16 atoms, spin-polarised): from 28 s (72 k-points) to 35 s (60 k-points) on 4 vCPUs (AMD EPYC), summing to 2.1 min.", "r²SCAN+U single point, 18 runs (spin-polarised): from 18 s (32 atoms, 36 k-points) to 30 min (96 atoms, 40 k-points, cell with vacuum) on 16 vCPUs (AMD EPYC), summing to 1.8 h.", "r²SCAN+U single point, 2 runs (176 atoms, spin-polarised, cell with vacuum): 16 min (4 k-points) and 1.9 h (33 k-points) on 32 vCPUs.", "r²SCAN+U single point with band energies, 2 runs (spin-polarised, cell with vacuum): 2.1 min (48 atoms, 12 k-points, bands at 29 k-points) and 11 min (160 atoms, 6 k-points, bands at 14 k-points) on 16 vCPUs (AMD EPYC).", "r²SCAN+U single point with band energies (16 atoms, 36 k-points, bands at 1 k-point, spin-polarised): 25 s on 4 vCPUs (AMD EPYC).", "HSE06 single point with band energies (16 atoms, 36 k-points, bands at 2 k-points, spin-polarised): 53 s on 16 vCPUs (AMD EPYC).", "HSE06 single point (32 atoms, 6 k-points, spin-polarised, cell with vacuum): 78 min on 16 vCPUs (AMD EPYC).", "HSE06 single point, out of memory (96 atoms, 4 k-points, spin-polarised, cell with vacuum): 83 s on 32 vCPUs (AMD EPYC).", "r²SCAN+U single point, with its SCF unconverged (96 atoms, 6 k-points, spin-polarised, cell with vacuum): 31 min on 16 vCPUs (AMD EPYC).", "r²SCAN+U single point (96 atoms, 6 k-points, spin-polarised, cell with vacuum): 75 min on 32 vCPUs (AMD EPYC).", "Together these used 181 vCPU-hours.", "These runs were for 6 cuts of its faces together."]}}